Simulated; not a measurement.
{"formula": "SrNi2Cu", "space_group": "R3m", "property": "magnetic ground state among collinear orders", "method": {"name": "r²SCAN", "program": "dft", "known_error": "On metals of V to Ni other than oxides and halides in our tests, it told rightly whether a magnet has a net moment or is an antiferromagnet in 82 of 96, made strong magnets' net moments 14% too large on average, and gave moments to 13 of 22 that have no magnetic order. Its competing phases and elements may have used any of our builds. Put on one zero, their energies agreed within 0.13 meV per atom in nine of ten, but about one magnetic run in fifty ended in another state."}, "notes": ["The moments are spins alone, and a site's is that within a sphere whose radius is about 0.4 of its atom's shortest bond.", "A label such as Ni1 counts that element's sites, in the structure's order.", "Moments that are too large can reverse the polarisation's sign, as they do in iron.", "In our tests r²SCAN made most magnetic metals' net moments too large, a few by over half. A weak moment can be several times too large, and even a large one may not be real."], "caution": "Some of these results are doubtful; see the notes after them.", "structure": {"cell": {"a": 4.073, "c": 15.43}, "sites": [["Sr", "3a", 0, 0, 0], ["Ni", "3a", 0, 0, 0.1866], ["Ni", "3a", 0, 0, 0.5074], ["Cu", "3a", 0, 0, 0.8124]], "relaxed_in": "r²SCAN", "starting_structure": "a calculated one from the Alexandria database"}, "values": {"magnetic_order": "ferromagnetic", "kind_of_order_is_decided_in_this_method": false, "net_moment_μB_per_formula_unit": 0.6, "magnetisation_T": 0.094, "site_moments_μB": {"Ni1": 0.36, "Ni2": 0.39}, "spin_polarisation_at_fermi_level_percent": -17, "list_of_orders": [{"order": "parallel spins", "energy_meV_per_magnetic_atom": 0}, {"order": "spins opposed in all of the Ni1–Ni2 pairs at 4.95 Å", "energy_meV_per_magnetic_atom": 1.1}, {"order": "no moments", "energy_meV_per_magnetic_atom": 10.9}]}, "ground_state": {"method": "r²SCAN", "program": "dft", "energy_above_hull_meV_per_atom": 15}, "notes_on_the_results": {"notes": ["By their coarse meshes of k-points, the list's energies can be several meV off.", "The polarisation is averaged over about 0.1 eV, and is negative since it favours the minority spin.", "The magnetic order is undecided, since the lowest states are too close to rank with confidence. One of them has opposed spins and no net moment, and the values are for another. DFT often gives a metal weak moments that the real one lacks, so this one's may not be real.", "This is the lowest state found from ten collinear starts. The list's distances and energies, per Ni, are from rougher runs with fewer k-points, on the structure relaxed from parallel spins. With the full k-points, and relaxed only where that promised a gain, the best other state lies 0.5 meV per Ni higher."]}}